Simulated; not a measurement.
{"formula": "Ni5O8", "space_group": "Imm2", "property": "band gap", "method": {"name": "HSE06, without phonons or spin–orbit coupling", "program": "dft", "known_error": "In our tests on 44 magnetic insulators of 3d metals, HSE06 missed the measured gap, mostly an edge of absorption, by 0.7 eV on average, and was usually too wide."}, "notes": ["The least direct gap is taken within one spin.", "HSE06 can hold up moments and open a false gap in a compound that is really a metal, as many with one d electron or a mixed valence are.", "Coordinates of k are in the reciprocal axes of the conventional cell.", "The remaining notes are on the crystal's structure and ground state.", "r²SCAN+U can choose the wrong magnetic order, or give one to a crystal that really has none.", "With a U, an order of the d orbitals can distort a crystal far more than it really does."], "caution": "The crystal's structure or ground state is in some doubt; see the notes after the results.", "values": {"band_gap_eV": 1.49, "gap_type": "indirect", "valence_top_at": "Γ", "conduction_bottom_at": "zone-boundary point k = (0.5, 0.5, 0)", "least_direct_gap_eV": 1.89, "least_direct_gap_at": "zone-boundary point k = (0, 0, 1)", "sizes_of_the_largest_moments_within_atomic_spheres_μB": {"Ni": 1.68, "O": 0.13}}, "structure": {"cell": {"a": 5.572, "b": 5.715, "c": 8.225}, "sites": [["Ni", "2a", 0, 0, 0], ["Ni", "4c", 0.2448, 0, 0.3738], ["Ni", "4d", 0, 0.2475, 0.6196], ["O", "4c", 0.2205, 0, 0.597], ["O", "4c", 0.2747, 0, 0.1435], ["O", "4d", 0, 0.2144, 0.3714], ["O", "4d", 0, 0.2824, 0.873]], "relaxed_in": "r²SCAN+U (U = 2.4 eV on Ni)", "starting_structure": "a guess, made by putting other elements into another crystal's structure, and relaxing or resizing it with learned potentials"}, "ground_state": {"method": "r²SCAN+U", "program": "dft", "energy_above_hull_meV_per_atom": 114, "band_gap_eV": 0.19, "magnetic_order": "ferrimagnetic"}, "notes_on_the_results": {"notes": ["Both edges belong to the spin of the negative moments.", "The remaining notes are on the crystal's structure and ground state.", "The crystal's relaxation began in space group F-43m with 13 atoms in the primitive cell, and didn't keep that symmetry.", "Another structure of this formula, one built by analogy with a form of Mn₅O₈, in space group C2/m, lies 31 meV per atom below the crystal."]}, "run_times": {"this_property": ["HSE06 single point with band energies, 2 runs (13 atoms, 4×4×4 k-mesh, spin-polarised): 57 s (bands at 4 k-points) and 63 s (bands at 3 k-points) on 16 vCPUs (AMD EPYC)."]}}